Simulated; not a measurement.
{"formula": "CoRu7", "space_group": "P-6m2", "property": "core-level shift in X-ray photoemission", "of": {"line": "Co 2p", "reference": "CoTe₂, in space group 164"}, "method": {"name": "r²SCAN without spin–orbit coupling, with a core electron lifted to the Fermi level on one atom in a supercell of 64 atoms, and the valence electrons relaxed (ΔSCF). Our own script subtracts the reference crystal's result", "program": "VASP 6.6.1", "known_error": "Our only tests on magnets were ten lines of Fe, Co, Ni, NiO, Co₃Sn₂S₂, CuBi₂O₄ and VN (to which r²SCAN gives moments), of which divalent Cu's lay 1.5 eV below the measured one, and the others from 0.7 below to 0.4 above, while in ionic oxides without moments most lines were about 1 eV too high."}, "notes": ["A positive shift is a higher binding energy than the reference's. The initial-state part is from the level's depth in the ground state, and the screening part is positive where the hole is screened less well than in the reference. Satellites, vibrations and surfaces are left out.", "The level's depth is from the crystal's own cell, and the screening part from two runs of the supercell with the same settings, with the hole and without. There the hole's atom is a species of its own, and the others may have softer PAW files.", "The reference was calculated at its structure as relaxed in r²SCAN+rVV10.", "The remaining notes are on the crystal's structure and ground state.", "r²SCAN puts the magnetic metals Cr, Fe and Co too low in energy beside many of their compounds, so one that has been made can seem unstable, most of all where that element is among its competing phases.", "r²SCAN can give a metal moments that are too large, or that the real one lacks, and can choose the wrong order."], "caution": "Some of these results are doubtful; see the notes after them.", "values": {"binding_energy_shift_eV": null, "counted_from": "the Fermi level", "reference_counted_from": "the Fermi level"}, "structure": {"cell": {"a": 5.368, "c": 4.224}, "sites": [["Co", "1a", 0, 0, 0], ["Ru", "1d", "1/3", "2/3", 0.5], ["Ru", "3j", 0.5001, 0.4999, 0], ["Ru", "3k", 0.838, 0.162, 0.5]], "relaxed_in": "r²SCAN", "starting_structure": "an ordered model of a disordered alloy, made by putting other elements into a structure from the Materials Project or the Crystallography Open Database and relaxing it with the learned potential PET-OMat"}, "ground_state": {"method": "r²SCAN", "program": "our DFT code", "energy_above_hull_meV_per_atom": 77, "magnetic_order": "antiferromagnetic"}, "notes_on_the_results": {"notes": ["Without any hole, VASP's electrons ended with other moments or a much narrower gap, and so not in the crystal's own state. These numbers are that other state's, and aren't counted as this crystal's values.", "These are the figures that aren't counted. Co: 778.56 eV, which is 0.50 higher than in CoTe₂: +0.89 from the level's depth in the ground state, and −0.39 from the screening of the hole.", "The spins were started in the crystal's antiferromagnetic order. The reference, CoTe₂, is calculated with no moments allowed, so any shift includes what the moments themselves do. The calculated moment on Co, if it is real, would split the line into a multiplet. That is left out, since the level is averaged over both spins, so a spectrum's tallest peak may lie elsewhere.", "The remaining notes are on the crystal's structure and ground state.", "A non-collinear magnetic order, of which none was calculated, is likely to be lower."]}, "run_times": {"this_property": ["VASP, r²SCAN ground state with its core levels, 2 runs: 1.9 min (3 atoms, 3,600 k-points) and 44 min (16 atoms, 432 k-points, spin-polarised) on 16 vCPUs (AMD EPYC).", "VASP, r²SCAN ΔSCF core-level binding energy from a ground state and a core-hole run, 2 runs: 18 min (54 atoms, 25 k-points) and 46 min (64 atoms, 3×3×3 k-mesh, spin-polarised) on 16 vCPUs.", "Together these used 29 vCPU-hours.", "Its runs, timed or not, include those on its reference."]}}